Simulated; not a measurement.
{"formula": "CaMg(CO3)2", "space_group": "R-3", "property": "the elastic constants, and the bulk, shear and Young's moduli", "method": {"name": "small strains, starting from the crystal as relaxed in PBE+D3", "program": "our DFT code", "run_in": "PBE+D3", "as_run": ["Our DFT code strained the relaxed crystal, in PBE+D3."], "by_quantity": ["bulk modulus: PBE+D3, Hill's mean"], "in_general": "The cell is strained slightly along each independent direction, its atoms are relaxed, and the elastic constants are read from the stresses, in the ground state's own method and magnetic order. The moduli are Hill's means for a dense polycrystal at 0 K. They say how a perfect crystal gives at first, and nothing of when it yields or breaks. Our DFT code, VASP or ABINIT gives the forces and stresses, and our own scripts fit the constants to them. Outside our DFT code they also relax the atoms, and they correct VASP's stress for its cutoff."}, "notes": ["Our DFT code strained the relaxed crystal, in PBE+D3."], "structure": {"cell": {"a": 4.832, "c": 15.977}, "sites": [["Ca", "3a", 0, 0, 0], ["Mg", "3b", 0, 0, 0.5], ["C", "6c", 0, 0, 0.2429], ["O", "18f", 0.0328, 0.2824, 0.244]], "relaxed_in": "PBE+D3", "starting_structure": "a measured one from the Crystallography Open Database"}, "values": {"bulk_modulus_in_GPa": 94, "shear_modulus_in_GPa": 46, "Young's_modulus_in_GPa": 118}, "notes_on_the_results": {"notes": ["Elastic constants in GPa (atoms relaxed under strains of about 1%, x along a and y in the plane of a and b): C₁₁ = 201, C₁₂ = 68.3, C₁₃ = 58.6, C₃₃ = 110, C₄₄ = 40.2, C₁₄ = 19.1, C₁₅ = −11.9.", "A polycrystal, by Hill's mean: bulk modulus 93.6 GPa, shear modulus 45.5 GPa, Young's modulus 118 GPa, Poisson's ratio 0.29."]}, "run_times": {"this_calculation": ["Our DFT code, PBE+D3 relaxation in a fixed cell for the elastic constants, 4 runs (10 atoms, 196 k-points): from 13 s (4 steps) to 24 s (5 steps) on 16 vCPUs (AMD EPYC), summing to 69 s."]}}